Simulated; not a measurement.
{"formula": "PrNi2P2", "space_group": "I4/mmm", "property": "relaxed structure and formation energy", "method": {"name": "r²SCAN", "program": "our DFT code", "known_error": "On compounds of trivalent lanthanides with 4f in the core in our tests, it missed measured volumes by 1.5% and five formation enthalpies by 0.1 eV per atom on average. Its competing phases and elements may have used any of our builds. Put on one zero, their energies agreed within 0.13 meV per atom in nine of ten, but about one magnetic run in fifty ended in another state."}, "notes": ["A learned potential took the relaxation's first steps, and DFT finished it. No distortion of lower symmetry was looked for, except any that an order of spins or orbitals brings, so the crystal may be unstable against one.", "The hull is built from a list of measured and predicted phases of these elements, in the same method. Most of those were relaxed by a learned potential and then loosely by DFT, which in a few left the potential's cell as it was.", "The states at the Fermi level are averaged over about 0.1 eV.", "The formation energy is relative to double hcp Pr, ferromagnetic fcc Ni and black P (measured enthalpies usually start from red P or else from white P, which lies higher).", "The relaxed crystal is itself among the listed phases, one from the Materials Project.", "Pr is calculated as trivalent, with its 4f electrons held in the core, so their moment and levels are left out. Its PAW file is pslibrary's, regenerated with an added f projector that was set by agreement with VASP.", "Holding 4f in the core leaves false steps in formation energy from one lanthanide to the next. The energy above the hull mostly cancels these steps. A frozen 4f shell overstates the lanthanides' contraction."], "caution": "Some of these results are doubtful; see the notes after them.", "values": {"formation_energy_eV_per_atom": -1.041, "energy_above_hull_meV_per_atom": 1, "band_gap_eV": 0.0, "states_at_fermi_level_per_eV_per_atom": 0.34, "unenhanced_sommerfeld_coefficient_mJ_per_K2_per_mol_of_atoms": 0.81, "density_g_per_cm3": 7.08, "volume_Å3_per_atom": 15.02, "magnetic_order_without_4f_moments": "none", "dimensions_of_bonding": 3, "is_polar": false, "nearest_neighbours_Å": {"Ni–P": 2.28, "Pr–P": 3.07}, "neighbours": {"Pr": "8 P at 3.07 Å and 8 Ni at 3.11 Å [2 more P at 3.53 Å]", "Ni": "4 P at 2.28 Å, 4 Ni at 2.80 Å and 4 Pr at 3.11 Å [NiP₄ tetrahedron, angles 104 to 121°]", "P": "4 Ni at 2.28 Å, 1 P at 2.52 Å and 4 Pr at 3.07 Å"}, "shortest_distances_of_other_pairs_Å": {"Pr–Pr": 3.96}, "lowest_mixture_of_other_formulas": [{"formula": "PrNi5P3", "space_group": "Cmcm", "share_of_atoms": 0.675, "formation_energy_eV_per_atom": -0.843, "structure_is_by_analogy": true}, {"formula": "PrP", "space_group": "Fm-3m", "share_of_atoms": 0.25, "formation_energy_eV_per_atom": -1.764, "structure_is_from": "the Materials Project"}, {"formula": "NiP2", "space_group": "Pnnm", "share_of_atoms": 0.075, "formation_energy_eV_per_atom": -0.436, "structure_is_by_analogy": true}], "energy_above_that_mixture_meV_per_atom": 1}, "structure": {"cell": {"a": 3.961, "c": 9.574}, "sites": [["Pr", "2a", 0, 0, 0], ["Ni", "4d", 0, 0.5, 0.25], ["P", "4e", 0, 0, 0.3682]], "relaxed_in": "r²SCAN", "before_relaxation": {"source": "a calculated one from the Materials Project", "space_group": "I4/mmm", "cell": {"a": 3.959, "c": 9.552}, "sites": [["Pr", "2a", 0, 0, 0], ["Ni", "4d", 0, 0.5, 0.25], ["P", "4e", 0, 0, 0.3686]]}}, "notes_on_the_results": {"notes": ["Through its 8 P, Pr shares faces with 4 Pr, edges with 4 Pr and 8 Ni, and corners with 16 Ni. Through its 4 P, Ni shares edges with 4 Pr and 4 Ni, and corners with 8 Pr and 4 Ni (Ni–P–Ni 121°).", "Another structure of this formula, one built by analogy with a form of PrNi₂As₂, in space group P4/nmm, lies 4 meV per atom above the crystal, which counts as a tie, and has nearly the same volume.", "No lower state came from starting with parallel spins."]}, "run_times": {"relaxation_and_ground_state": ["The learned potential PET-OMat, first guess at the structure, which DFT may not use (5 atoms): 11 s on 4 vCPUs (AMD EPYC).", "Our DFT code, r²SCAN single point, 5 runs (5 atoms): from 7 s (128 k-points, spin-polarised) to 10 s (512 k-points, spin-polarised, light settings) on 4 vCPUs (AMD EPYC), summing to 42 s.", "Our DFT code, r²SCAN relaxation (5 atoms, 512 k-points, 5 steps): 13 s on 4 vCPUs (AMD EPYC).", "Our DFT code, r²SCAN single point with band energies (5 atoms, 576 k-points, bands at 284 k-points): 10 s on 4 vCPUs (AMD EPYC).", "Together these used 5.1 vCPU-minutes."]}}